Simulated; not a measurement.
{"formula": "Ca2FeSbO6", "space_group": "I4/m", "property": "magnetocrystalline anisotropy and orbital moments", "method": {"name": "r²SCAN with spin–orbit coupling, in the projected form, by second variation", "program": "dft", "known_error": "On insulators with first-row d³ or high-spin d⁵ ions in our tests, it missed the measured anisotropy by up to 0.35 meV per magnetic atom. On eight of those in the DFT code, second variation missed by up to 0.13 meV, which was half of that crystal's measured value, and gave the wrong sign for one with a tiny anisotropy. r²SCAN has no unique form for spins that can tilt. On 60 random magnets with small cells, in the DFT code but with older PAW data and coarser k-meshes, the spin–orbit part in its multicollinear form, which we trust less, differed from the projected form's by a median of 21%, and had the other sign for 6. In the projected form, second variation came within 10% of self-consistent runs for 56 of the 58 of those that had both."}, "notes": ["These values belong to the calculated collinear order, which may well not be the real one, and another order would have others.", "The anisotropy is for 0 K, and includes the dipolar energy. We haven't tested the orbital moments against measurements.", "An element's sites are numbered as they come in the structure.", "The remaining notes are on the crystal's structure and ground state.", "In our tests on oxides, the gap in r²SCAN with a U missed measured ones by 0.5 eV on average, and was about as often too wide as too narrow.", "r²SCAN+U can choose the wrong magnetic order, or give one to a crystal that really has none."], "caution": "Some of these results are doubtful; see the notes after them.", "structure": {"cell": {"a": 5.449, "c": 7.911}, "sites": [["Ca", "4d", 0, 0.5, 0.25], ["Fe", "2a", 0, 0, 0], ["Sb", "2b", 0, 0, 0.5], ["O", "4e", 0, 0, 0.2513], ["O", "8h", 0.1877, 0.3172, 0]], "relaxed_in": "r²SCAN+U (U = 2.5 eV on Fe)", "starting_structure": "a calculated one from the Alexandria database"}, "values": {"anisotropy_constant_MJ_per_m3": -0.23, "anisotropy_energy_meV_per_magnetic_atom": -0.17, "easy_plane_at_right_angles_to": "c", "direction_is_clear_of_the_known_error": false, "orbital_moments_μB": {"spins along c": {"Fe": 0.014}, "spins along a": {"Fe": 0.014}}}, "ground_state": {"method": "r²SCAN+U", "program": "dft", "energy_above_hull_meV_per_atom": 38, "magnetic_order": "antiferromagnetic"}, "notes_on_the_results": {"notes": ["In the calculated order, spins are parallel out to 5.45 Å, and opposed in all of the Fe–Fe pairs at 5.52 Å and in none at 7.71 Å. The real crystal's pattern can be another.", "Spin–orbit coupling is added to the collinear state by second variation. In r²SCAN the spin moments within atomic spheres are Fe ±3.91, O1 ±0.07, O2 ±0.09 μB. This calculation leaves out the U, so its moments and gap differ from the ground state's. Without spin–orbit coupling, and on a rough k-mesh, the gap is about 1.8 eV.", "The spins come out lying in the plane at right angles to c. Along c they cost 0.171 meV per magnetic atom more, so K = −0.234 MJ/m³. In our tests on insulators semilocal functionals have missed by as much as this K, so which direction is easiest is in some doubt.", "In meV per magnetic atom, the energy along a less that along c is made of −0.131 from spin–orbit coupling in second variation and −0.040 from the dipolar fields between the atoms (without a sample's shape). Half the change in each element's spin–orbit energy is Ca +0.000, Fe −0.067, Sb −0.067, O +0.001. That splits what two elements cause together equally between them, and would add up to the first part if second order were exact.", "Orbital moments are means over a site's atoms, projected on orthogonalised (Löwdin) atomic orbitals, in second variation, and positive where parallel to the atom's spin.", "The dipolar part is summed over the spin density of the run without spin–orbit coupling. It leaves out each atom's field on itself, taking an atom to be all the points that lie nearest to it. With touching spheres as the atoms, it would be −0.042 meV per magnetic atom, in place of −0.040.", "In its projected form, r²SCAN sees the spin density only along the direction that is being tested, so a tilt of the spins away from that direction has no exchange field.", "The finest k-mesh has 432 points, with a smearing of 0.05 eV. The directions are compared by their free energies at that smearing. The PAW data and the cutoff, of 594 eV, are the defaults of the DFT code.", "The remaining notes are on the crystal's structure and ground state.", "The crystal lies 38 meV per atom above another structure of this formula, one from the Materials Project in space group P2_1/c."]}, "run_times": {"this_property": ["r²SCAN single point (20 atoms, 54 k-points, spin-polarised): 13 s on 4 vCPUs (Intel Xeon).", "NumPy and SciPy, dipolar sum over the spin density: 9 s on 4 vCPUs (Intel Xeon).", "r²SCAN single point with force-theorem magnetic anisotropy, continued from the converged state (20 atoms, 54 k-points, 432-point k-mesh for the non-self-consistent bands, spin-polarised): 2.8 min on 4 vCPUs (Intel Xeon).", "Together these used 13 vCPU-minutes."]}}